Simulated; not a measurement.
{"formula": "CaAl2O(BO3)2", "space_group": "R-3c", "property": "elastic stiffness", "method": {"name": "r²SCAN, from the stresses under strains of about 1% with the atoms relaxed, at 0 K", "program": "dft", "known_error": "In our tests of r²SCAN on semiconductors and insulators without moments, the bulk modulus was typically 6% from the measured one (167 crystals), and the shear modulus 4%, mostly too high (57)."}, "notes": ["The constants are the independent ones, in Voigt's notation, with x along a and y in the plane of a and b.", "The first three moduli are a polycrystal's, as Hill's means of Reuss's and Voigt's bounds, and they give the sound speeds and the Debye temperature. The hydrostatic bulk modulus is a single crystal's, in the limit of zero pressure. The minimum conductivity is Cahill's estimate of what vibrations alone would carry in the same solid fully disordered, at high temperature, and isn't the crystal's.", "An elastically stable crystal can still have unstable vibrations.", "The remaining notes are on the crystal's structure and ground state.", "The gap in r²SCAN is typically 20 to 30% too narrow, by our tests."], "caution": "Some of these results are doubtful; see the notes after them.", "values": {"bulk_modulus_GPa": 110, "shear_modulus_GPa": 39.7, "young_modulus_GPa": 106, "poisson_ratio": 0.34, "elastically_stable": true, "elastic_constants_GPa": {"C11": 211, "C12": 71.6, "C13": 67.7, "C33": 162, "C44": 20.1, "C14": -9.4}, "density_g_per_cm3": 2.41, "hydrostatic_bulk_modulus_GPa": 109, "bulk_modulus_bounds_GPa": [109, 111], "shear_modulus_bounds_GPa": [32.3, 47.2], "universal_anisotropy_index": 2.3, "bulk_over_shear_modulus": 2.77, "young_moduli_along_x_y_z_GPa": [166, 166, 130], "linear_compressibilities_along_x_y_z_per_TPa": [2.58, 2.58, 4.01], "longitudinal_sound_speed_km_per_s": 8.22, "transverse_sound_speed_km_per_s": 4.06, "mean_sound_speed_km_per_s": 4.55, "debye_temperature_K": 576, "minimum_lattice_thermal_conductivity_W_per_m_K": 1.6}, "structure": {"cell": {"a": 4.821, "c": 46.675}, "sites": [["Ca", "6b", 0, 0, 0], ["Al", "12c", 0, 0, 0.2141], ["B", "12c", 0, 0, 0.1343], ["O", "6a", 0, 0, 0.25], ["O", "36f", 0.0316, 0.4032, 0.0314]], "relaxed_in": "r²SCAN", "starting_structure": "a calculated one from the Materials Project"}, "ground_state": {"method": "r²SCAN", "program": "dft", "energy_above_hull_meV_per_atom": 20, "magnetic_order": "none"}, "notes_on_the_results": {"notes": ["The crystal is so anisotropic that its polycrystal's shear modulus, and what follows from that, is only a rough guide."]}, "run_times": {"this_property": ["r²SCAN relaxation in a fixed cell for the elastic constants, 5 runs (24 atoms, 100 k-points): from 5 s (1 step) to 17 s (5 steps) on 16 vCPUs (AMD EPYC), summing to 68 s."]}}